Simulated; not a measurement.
{"formula": "C18H13ClN2O2", "space_group": "P-1", "property": "Bader charges", "method": {"name": "r²SCAN+rVV10, with Bader's analysis of the density", "program": "our DFT code", "known_error": "In our tests on over 100 crystals, our DFT code's and VASP's mean charges of an element differed by 0.01 e in the median, and by about 0.3 e at most, in perchlorates, where our DFT code's match a calculation with all the electrons."}, "notes": ["Sites are numbered by element in the order of the structure's list, and are given only where an element's atoms differ by 0.05 e or more.", "A Bader charge is not an oxidation state: in a salt it's usually smaller, and in an alloy it also counts how the atoms share the space.", "Our own script averages the atoms' charges, and gives any maximum of the density on a bond between two like atoms of a non-metal or metalloid to those atoms."], "caution": "The crystal's structure or ground state is in some doubt; see the notes after the results.", "values": {"mean_charges_e": {"C": 0.18, "H": 0.21, "O": -1.21, "N": -1.34, "Cl": -0.76}, "charges_of_unlike_sites_e": {"C1": -0.02, "C2": 1.04, "C3": 0.04, "C4": 1.45, "C5": 0.35, "C6": 0.01, "C7": 0.04, "C8": 0.0, "C9": -0.02, "C10": 0.38, "C11": -0.02, "C12": 0.02, "C13": -0.03, "C14": -0.03, "C15": 0.01, "C16": -0.03, "C17": -0.02, "C18": -0.01, "H1": 0.1, "H2": 0.13, "H3": 0.08, "H4": 0.53, "H5": 0.1, "H6": 0.09, "H7": 0.14, "H8": 0.12, "H9": 0.59, "H10": 0.07, "H11": 0.05, "H12": 0.59, "H13": 0.09}, "mean_basin_volumes_Å3": {"C": 10.0, "H": 5.3, "O": 18.8, "N": 12.2, "Cl": 34.7}}, "structure": {"cell": {"a": 8.578, "b": 9.059, "c": 9.286, "alpha": 80.34, "beta": 89.93, "gamma": 76.97}, "sites": [["C", "2i", 0.0202, 0.2317, 0.3468], ["C", "2i", 0.0431, 0.4845, 0.7222], ["C", "2i", 0.048, 0.3659, 0.2652], ["C", "2i", 0.1024, 0.6461, 0.0867], ["C", "2i", 0.1236, 0.227, 0.7706], ["C", "2i", 0.1133, 0.0889, 0.3276], ["C", "2i", 0.1487, 0.0708, 0.8237], ["C", "2i", 0.1695, 0.3595, 0.1611], ["C", "2i", 0.1972, 0.4938, 0.0729], ["C", "2i", 0.2139, 0.2851, 0.6582], ["C", "2i", 0.233, 0.0795, 0.2282], ["C", "2i", 0.264, 0.2136, 0.1433], ["C", "2i", 0.269, 0.9754, 0.7601], ["C", "2i", 0.3139, 0.4829, 0.9693], ["C", "2i", 0.3347, 0.1901, 0.595], ["C", "2i", 0.3603, 0.0337, 0.6489], ["C", "2i", 0.3844, 0.2081, 0.0396], ["C", "2i", 0.4084, 0.3395, 0.9531], ["H", "2i", 0.0739, 0.762, 0.5745], ["H", "2i", 0.0795, 0.0251, 0.9095], ["H", "2i", 0.0917, 0.9839, 0.3904], ["H", "2i", 0.2019, 0.5191, 0.5512], ["H", "2i", 0.2931, 0.8524, 0.7976], ["H", "2i", 0.3036, 0.9674, 0.2146], ["H", "2i", 0.3323, 0.5857, 0.8996], ["H", "2i", 0.4032, 0.2367, 0.5078], ["H", "2i", 0.4064, 0.6553, 0.5945], ["H", "2i", 0.4529, 0.9528, 0.6048], ["H", "2i", 0.4581, 0.0969, 0.0287], ["H", "2i", 0.4486, 0.454, 0.3235], ["H", "2i", 0.4998, 0.3329, 0.872], ["O", "2i", 0.1175, 0.7674, 0.017], ["O", "2i", 0.4711, 0.6391, 0.6845], ["N", "2i", 0.0191, 0.355, 0.8094], ["N", "2i", 0.1593, 0.4437, 0.6313], ["Cl", "2i", 0.2815, 0.6609, 0.3881]], "relaxed_in": "r²SCAN+rVV10", "starting_structure": "a measured one from the Crystallography Open Database"}, "ground_state": {"method": "r²SCAN+rVV10", "program": "our DFT code", "energy_above_hull_meV_per_atom": 179, "magnetic_order": "none"}, "notes_on_the_results": {"notes": ["The remaining notes are on the crystal's structure and ground state.", "In our tests on crystals of molecules, so narrow a gap in r²SCAN+rVV10 was typically 25 to 40% narrower than HSE06's, which may itself be too narrow."]}, "run_times": {"this_property": ["Our DFT code, r²SCAN+rVV10 single point with Bader charges (72 atoms, 60 k-points): 45 s on 16 vCPUs (AMD EPYC)."]}}